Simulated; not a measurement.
{"formula": "La2Ni3PtSn4", "space_group": "P-4m2", "property": "orbital make-up of the electronic states", "method": {"name": "r²SCAN, with Löwdin's projections of the states", "program": "our DFT code", "known_error": "In our tests on 61 crystals, our DFT code and VASP agreed within 0.05 eV on a centre and 1 point on a share nine times in ten, but another choice of orbitals often changes a share by 10 to 60% of itself, and typically moves a centre by 0.1 eV, or by 0.3 for an early metal's d and 0.7 for a metal's p."}, "notes": ["Our DFT code projects the states on free atoms' orbitals, made orthogonal by Löwdin's method, and our own script averages over energy, so counts and shares are approximate.", "A shell's centre is the mean energy of the middle 80% of its filled states, over all its element's atoms, and its marks are the means around their 10% and 90% points. Its count includes its share of the bonds, so a formally empty shell has one too.", "Energies are from the Fermi level, and states are counted down to −12 eV, or −17 for La 5d, Sn 5s and Sn 5p. A shell may have gaps between its marks, so its centre is a mean and needn't be a level. Weight in a distant band can pull a mark far out, and the centre too.", "Densities of states are of both spins, and are converged to about 5%, except beside narrow peaks and in dips. Those at the Fermi level are averaged over about 0.1 eV, so beside a steep edge they take in its tail.", "The rest of the states lies in shells that aren't named, such as most elements' outer s, or in no orbital, as between the atoms. Most metals' empty p shells aren't projected on, so their neighbours' counts and shares take in part of that weight.", "The d shell of La is wide enough to take in part of the neighbours' states, so its weight in the filled states and at the Fermi level can be too high.", "The f shell of La is empty in the free atom, so its count is mixed in from other states, and its weight in the filled states and at the Fermi level depends much on the projection.", "These states are calculated without spin–orbit coupling, which would split Pt 5d and Sn 5p."], "structure": {"cell": {"a": 4.507, "c": 10.281}, "sites": [["La", "2g", 0, 0.5, 0.2438], ["Ni", "1a", 0, 0, 0], ["Ni", "2g", 0, 0.5, 0.6215], ["Pt", "1b", 0.5, 0.5, 0], ["Sn", "1c", 0.5, 0.5, 0.5], ["Sn", "1d", 0, 0, 0.5], ["Sn", "2g", 0, 0.5, 0.8659]], "relaxed_in": "r²SCAN", "starting_structure": "a calculated one from the Alexandria database"}, "values": {"filled_shells": {"La 5d": {"electrons_per_atom": 2.2, "centre_eV": -2.4, "lower_mark_eV": -7.1, "upper_mark_eV": -0.3}, "La 4f": {"electrons_per_atom": 0.2, "centre_eV": -1.7, "lower_mark_eV": -4.7, "upper_mark_eV": -0.2}, "Ni 3d": {"electrons_per_atom": 8.9, "centre_eV": -1.72, "lower_mark_eV": -2.8, "upper_mark_eV": -0.8}, "Pt 5d": {"electrons_per_atom": 9.0, "centre_eV": -3.49, "lower_mark_eV": -4.8, "upper_mark_eV": -1.7}, "Sn 5s": {"electrons_per_atom": 1.4, "centre_eV": -7.76, "lower_mark_eV": -9.5, "upper_mark_eV": -3.3}, "Sn 5p": {"electrons_per_atom": 2.8, "centre_eV": -2.98, "lower_mark_eV": -5.8, "upper_mark_eV": -0.6}}, "states_at_the_fermi_level_per_eV_per_atom": 0.61, "mean_states_per_eV_per_atom_in_ranges_from_the_fermi_level": {"−1.5 to 0 eV": 0.98, "−0.3 to 0 eV": 0.65, "0 to 0.3 eV": 0.51, "0 to 1.5 eV": 0.41}, "shares_at_the_fermi_level_percent": {"Ni 3d": 30, "La 5d": 26, "Sn 5p": 25, "Pt 5d": 7, "La 4f": 3, "Sn 5s": 3, "the rest": 6}, "states_at_the_fermi_level_per_eV_per_atom_of_its_element": {"La 5d": 0.79, "La 4f": 0.093, "Ni 3d": 0.62, "Pt 5d": 0.4, "Sn 5s": 0.038, "Sn 5p": 0.39}}, "ground_state": {"method": "r²SCAN", "program": "our DFT code", "energy_above_hull_meV_per_atom": 18, "magnetic_order": "none"}, "notes_on_the_results": {"notes": ["Within 1.5 eV of the Fermi level the density of states, per eV and atom and averaged over about 0.1 eV, is highest (2.25) at the lower end of that range. Within 1.5 eV of the Fermi level it is lowest (0.27) at +1.35 eV."]}, "run_times": {"this_property": ["Our DFT code, r²SCAN single point with density of states (10 atoms, 256 k-points, 1,575-point k-mesh for the density of states): 42 s on 16 vCPUs (AMD EPYC)."]}}